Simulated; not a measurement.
{"step": "C• + H₂ → C–H + H", "site": "a dangling bond on C, backed by three C", "place": "0.7 Å into the diamond from interface 2, diamond(111) under SiO₂", "stack": "SiO₂ on diamond(111)", "series": ["the step X• + H₂ → X–H + H (X is the site's own atom), at the dangling bonds in a stack of SiO₂ on diamond(111)"], "model": "The clean cell has 294 atoms and is 10.1 × 11.0 Å in the plane. It repeats 10 Å of diamond and 10 Å of amorphous SiO₂, with no vacuum. In the plane the diamond has r²SCAN's lattice constant (a = 3.560 Å). The film is one small, fully bonded network of about 2.2 g/cm³, which stands in for the glass. Each face has 18 C–O bonds to the film. In r²SCAN the oxide's conduction band lies under the diamond's. The cell is one of 48 networks that were annealed by switching bonds under a model of springs, with four H atoms on chosen sorts of site. The learned potential PET-MAD relaxed the lowest, and r²SCAN chose among eight for a low energy, a clean gap, a small field in the channel and a usual density. The cell was aged until 47 anneals and pushes with PET-MAD proposed nothing that r²SCAN put 0.01 eV lower. r²SCAN then relaxed its atoms and its period. A real interface has many local structures, and this is only one.", "method": "Plane-wave PAW DFT in our DFT code, with waves that fade out about a cutoff of 510 eV and end at 561, the one k-point (¼, ¼, ¼) and 0.01 eV of Gaussian smearing. A model of springs sketched routes for this step, with its possible partners and the sides from which they meet. PET-MAD and another learned potential followed those, and proposed 2 routes. The meta-GGA r²SCAN took a single point at each one's top, and relaxed the ends of the lowest 1, with all atoms free in a fixed lattice. It ran a climbing-image nudged elastic band of five inner images on 1 of them. The screened hybrid HSE06 then relaxed that route's ends and band again. The values in the double range-separated hybrid HISS and the long-range corrected hybrid LC-ωPBE are single points on HSE06's structures. The values in r²SCAN+rVV10 and the GGA RPBE are single points on r²SCAN's structures. The periodic images of each stage's fitted dipole are removed by this study's own model of layered dielectrics. Every functional's start, top and end were solved with a search for lower electronic states. This is one step at one site of one model, and another mechanism can be lower. The energies have no vibrations, tunnelling or temperature.", "known_errors": "Against 10 measured activation energies of H₂'s reaction with dangling bonds and of the H's loss, with zero-point terms, HSE06 was 0.35 eV off on average (16% of their size). That missed our marks, but beat predicting no change between like cases. The others' mean misses were: HISS 0.36 eV (17%), r²SCAN 0.39 eV (18%). At the Si and Ge of a channel, its barriers counted from H₂ in the gas were on average 0.33 eV too low (21%), and its energies to free an H atom 0.48 eV too high (18%). Some of the measured barriers count from H₂ dissolved in the oxide, which could move that first error by 0.1 eV (6%) either way. Those are all in Si, SiGe, SiC or SiO₂, and no other material's, passivant's or step's energy was checked. In 162 cases drawn at random, a wider search from another seed found a top over 0.1 eV lower in r²SCAN for 11, by up to 1.05 eV (65% of its barrier). In 124 cases, VASP's r²SCAN barrier on the same structures differed by 0.01 eV on average (0.9%). A site alone was relaxed once from the clean stack's structure, with no search for lower forms. ", "conventions": "The reaction energy is the end's less the start's. Each is this route's own local minimum, with the reactants or the products side by side, and their lowest form can lie well under it. Atoms keep their numbers in the clean stack, but for added ones and the site's own H, which follow those, and z runs across the layers. Each near atom is given in one periodic image, so a bond may cross the cell's edge. An IAO charge is an atom's charge in our DFT code's intrinsic atomic orbitals.", "bonds_in_HSE06": {"broken": ["H295–H296"], "formed": ["C19–H295"]}, "barrier_eV": {"HSE06": 0.46, "HISS": 0.55, "LC-ωPBE": 0.54, "r²SCAN": 0.46, "r²SCAN+rVV10": 0.44, "RPBE": 0.46}, "reverse_barrier_eV": {"HSE06": 0.52, "HISS": 0.63, "LC-ωPBE": 0.69, "r²SCAN": 0.42, "r²SCAN+rVV10": 0.43, "RPBE": 0.37}, "reaction_energy_eV": {"HSE06": -0.06, "HISS": -0.08, "LC-ωPBE": -0.14, "r²SCAN": 0.03, "r²SCAN+rVV10": 0.01, "RPBE": 0.09}, "eV over the neutral dangling bond alone and H₂ in the gas": {"start": {"HSE06": 0.2, "HISS": 0.15, "LC-ωPBE": 0.18, "r²SCAN": 0.11, "r²SCAN+rVV10": -0.02, "RPBE": 0.47}, "top": {"HSE06": 0.66, "HISS": 0.7, "LC-ωPBE": 0.73, "r²SCAN": 0.56, "r²SCAN+rVV10": 0.42, "RPBE": 0.93}, "end": {"HSE06": 0.14, "HISS": 0.07, "LC-ωPBE": 0.04, "r²SCAN": 0.14, "r²SCAN+rVV10": -0.01, "RPBE": 0.57}}, "eV over the neutral passivated site alone and a free H atom": {"start": {"HSE06": 0.18, "HISS": 0.17, "LC-ωPBE": 0.25, "r²SCAN": -0.09, "r²SCAN+rVV10": -0.16, "RPBE": 0.18}, "top": {"HSE06": 0.64, "HISS": 0.73, "LC-ωPBE": 0.8, "r²SCAN": 0.37, "r²SCAN+rVV10": 0.28, "RPBE": 0.64}, "end": {"HSE06": 0.12, "HISS": 0.1, "LC-ωPBE": 0.11, "r²SCAN": -0.06, "r²SCAN+rVV10": -0.16, "RPBE": 0.28}}, "reaction_energy_between_the_separated_parts_eV": {"HSE06": 0.02, "HISS": -0.03, "LC-ωPBE": -0.07, "r²SCAN": 0.2, "r²SCAN+rVV10": 0.14, "RPBE": 0.29}, "agreement_of_the_functionals": {"spread_of_the_barrier": "0.11 eV, or 24% of HSE06's barrier", "all_give_the_reaction_energy_one_sign": false}, "paths": {"HSE06": {"distance_along_it_angstrom": [0.0, 0.54, 1.34, 1.95, 2.32, 2.7, 3.14], "uncorrected_energy_eV": [0.0, 0.03, 0.22, 0.46, 0.09, -0.03, -0.06], "lengths_angstrom": {"C19–H295": [2.92, 2.56, 2.01, 1.47, 1.11, 1.09, 1.09], "H295–H296": [0.74, 0.74, 0.75, 0.85, 1.34, 1.73, 2.12]}}, "r²SCAN": {"distance_along_it_angstrom": [0.0, 0.49, 0.98, 1.43, 1.92, 2.43, 2.96], "uncorrected_energy_eV": [0.0, 0.03, 0.11, 0.27, 0.46, 0.08, 0.03], "lengths_angstrom": {"C19–H295": [2.88, 2.56, 2.23, 1.91, 1.46, 1.1, 1.09], "H295–H296": [0.74, 0.74, 0.74, 0.75, 0.86, 1.56, 2.04]}}}, "hydrogen's_vibrations_in_r²SCAN": {"moving_atoms_with_all_others_held": ["H295", "H296"], "harmonic_modes_per_cm": {"start": [223, 252, 266, 464, 563, 4404], "top": ["921i", 582, 605, 1039, 1048, 2121], "end": [174, 274, 465, 1214, 1221, 2999], "H₂ in the gas": [4437]}, "zero_point_energy_to_add_eV": {"barrier": {"H": -0.048, "D": -0.034}, "top_over_H₂_in_the_gas": {"H": 0.06, "D": 0.04}, "reverse_barrier": {"H": -0.059, "D": -0.042}, "reaction_energy": {"H": 0.011, "D": 0.008}}}, "rates": {"about": "Estimates as (kT/h) exp(−barrier/kT), with any zero-point term above, and with no entropy or tunnelling. They are for atoms that already lie as at that end, so the supply of a reactant isn't in them. A barrier under 0.15 eV has none, nor has a path with no top between its ends, or an end that is held or that lies over a dip. The isotope ratio is from the harmonic partition functions of the modes above. An error of 0.1 eV is a factor of 18 at 125 °C, and of 6 at 400 °C.", "forward at 125 °C": {"log10_per_second": {"HSE06": 7.7, "HISS": 6.6, "LC-ωPBE": 6.7, "r²SCAN": 7.7, "r²SCAN+rVV10": 8.0, "RPBE": 7.7}, "spread_in_decades": 1.4, "rate_over_that_with_D_for_every_moving_H": 2.9}, "forward at 400 °C": {"log10_per_second": {"HSE06": 10.1, "HISS": 9.4, "LC-ωPBE": 9.5, "r²SCAN": 10.1, "r²SCAN+rVV10": 10.2, "RPBE": 10.1}, "spread_in_decades": 0.8, "rate_over_that_with_D_for_every_moving_H": 2.3}, "reverse at 125 °C": {"log10_per_second": {"HSE06": 7.1, "HISS": 5.7, "LC-ωPBE": 4.9, "r²SCAN": 8.3, "r²SCAN+rVV10": 8.2, "RPBE": 9.0}, "spread_in_decades": 4.1, "rate_over_that_with_D_for_every_moving_H": 2.4}, "reverse at 400 °C": {"log10_per_second": {"HSE06": 9.7, "HISS": 8.9, "LC-ωPBE": 8.4, "r²SCAN": 10.4, "r²SCAN+rVV10": 10.4, "RPBE": 10.8}, "spread_in_decades": 2.4, "rate_over_that_with_D_for_every_moving_H": 1.9}}, "electrons_in_HSE06": {"gap of diamond, eV": 5.29, "start": {"iao_charges": {"H295": 0.02, "H296": -0.02, "C19": 0.0}, "hirshfeld_spins": {"C19": 0.61}, "localised orbitals over the valence edge of diamond": [{"eV": -0.25, "spin": "up", "filling": 1.0, "largest_shares": {"C19": 0.43}}, {"eV": 3.22, "spin": "down", "filling": 0.0, "largest_shares": {"C19": 0.56}}]}, "top": {"iao_charges": {"H295": 0.06, "H296": -0.01, "C19": -0.04}, "hirshfeld_spins": {"C19": 0.39, "H296": 0.25, "H295": 0.06}, "localised orbitals over the valence edge of diamond": [{"eV": 0.07, "spin": "up", "filling": 1.0, "largest_shares": {"C19": 0.28, "H296": 0.25, "H295": 0.09}}, {"eV": 2.81, "spin": "down", "filling": 0.0, "largest_shares": {"C19": 0.31, "H296": 0.29, "H295": 0.1}}]}, "end": {"iao_charges": {"H295": 0.18, "H296": 0.02, "C19": -0.15}, "hirshfeld_spins": {"H296": 0.74}, "localised orbitals over the valence edge of diamond": [{"eV": 3.35, "spin": "down", "filling": 0.0, "largest_shares": {"H296": 0.64}}]}}, "ends_in_HSE06": {"start": [{"atom": "H295", "bonds_angstrom": {"H296": 0.743}}, {"atom": "H296", "bonds_angstrom": {"H295": 0.743}}, {"atom": "C19", "bonds_angstrom": {"C34": 1.495, "C33": 1.496, "C32": 1.496}, "bond_angles_degrees": [113.7, 113.9, 114.1]}], "end": [{"atom": "H295", "bonds_angstrom": {"C19": 1.085}}, {"atom": "H296", "bonds_angstrom": {}}, {"atom": "C19", "bonds_angstrom": {"H295": 1.085, "C34": 1.526, "C32": 1.527, "C33": 1.528}, "bond_angles_degrees": [108.4, 108.7, 108.7, 110.2, 110.4, 110.5]}]}, "near_atoms_in_HSE06_angstrom": {"start": {"H296": [0.46, 0.06, -1.18], "H295": [0.19, 0.25, -0.52], "C19": [-0.02, -0.02, 2.38], "O229": [1.24, 2.09, 0.78], "O230": [1.22, -2.13, 0.84], "O257": [2.47, -0.06, 0.84], "O286": [-2.48, 0.01, 0.81], "O284": [-1.22, 2.16, 0.85], "O249": [-1.31, -2.11, 0.88], "O236": [-1.86, -0.61, -2.07], "Si228": [2.54, 1.38, 0.13], "C34": [-0.01, 1.43, 2.75], "C33": [1.23, -0.74, 2.76], "C32": [-1.28, -0.73, 2.76], "C8": [1.24, 2.15, 2.2], "O273": [2.76, 1.22, -1.46], "C17": [2.49, -0.03, 2.24], "C11": [-2.53, -0.01, 2.22], "C1": [-1.26, 2.16, 2.25], "C15": [1.23, -2.18, 2.24], "C10": [-1.29, -2.17, 2.26], "C54": [-0.01, 1.45, 4.3], "C53": [1.24, -0.74, 4.31], "C52": [-1.29, -0.74, 4.31]}, "top, those over 0.1 Å from the start": {"H296": [0.0, 0.0, 0.0], "H295": [-0.02, -0.01, 0.85]}, "end, those over 0.1 Å from the start": {"H296": [0.34, 0.2, -0.89], "H295": [-0.02, -0.02, 1.19], "C19": [-0.02, -0.02, 2.28]}}, "run_times": ["r²SCAN relaxation in our DFT code (294 atoms): 35 s on 16 vCPUs (AMD EPYC).", "r²SCAN single point with a search for lower states in our DFT code, 5 runs (293 to 295 atoms): 80 to 511 s each on 16 vCPUs (AMD EPYC, Intel Xeon).", "sketches of the reaction's routes from a model of springs: 4 s on 2 vCPUs (AMD EPYC).", "searches for saddles and their ends with a learned potential, and not DFT (295 atoms): 12 s on one shared H100.", "r²SCAN single point in our DFT code, 2 runs (295 atoms): 58 to 128 s each on 16 vCPUs (AMD EPYC, Intel Xeon).", "r²SCAN relaxation of a reaction's end in our DFT code, 3 runs (293 to 295 atoms): 85 to 398 s each on 16 vCPUs (AMD EPYC, Intel Xeon).", "search of the reaction's routes with the learned potential PET-MAD (295 atoms): 1,349 s on 16 vCPUs (Intel Xeon).", "r²SCAN elastic band in our DFT code (295 atoms): 718 s on 16 vCPUs (AMD EPYC).", "HSE06 relaxation in our DFT code (294 atoms): 226 s on 16 vCPUs (AMD EPYC).", "HSE06 single point with a search for lower states in our DFT code (294 atoms): 32 s on one H200.", "HSE06 relaxation of a reaction's end in our DFT code, 3 runs (293 to 295 atoms): 283 to 728 s each on 16 vCPUs (AMD EPYC, Intel Xeon).", "HSE06 elastic band in our DFT code (295 atoms): 3,158 s on 32 vCPUs (Intel Xeon).", "HSE06 single point with a search for lower states in our DFT code, 3 runs (295 atoms): 693 to 3,041 s each on 16 vCPUs (AMD EPYC, Intel Xeon).", "HSE06 single point with a search for lower states in our DFT code (293 atoms): 30 s on one H100.", "HISS single point with a search for lower states in our DFT code, 3 runs (295 atoms): 936 to 1,531 s each on 16 vCPUs (AMD EPYC, AMD EPYC 9755, Intel Xeon).", "HISS single point with a search for lower states in our DFT code (294 atoms): 50 s on one H200.", "HISS single point with a search for lower states in our DFT code (293 atoms): 48 s on one H100.", "RPBE single point with a search for lower states in our DFT code, 5 runs (293 to 295 atoms): 72 to 240 s each on 16 vCPUs (AMD EPYC, AMD EPYC 9755, Intel Xeon).", "r²SCAN+rVV10 single point with a search for lower states in our DFT code, 5 runs (293 to 295 atoms): 101 to 173 s each on 16 vCPUs (AMD EPYC, Intel Xeon).", "LC-ωPBE single point with a search for lower states in our DFT code, 4 runs (294 to 295 atoms): 2,443 to 4,336 s each on 16 vCPUs (AMD EPYC, AMD EPYC 9755, Intel Xeon).", "LC-ωPBE single point with a search for lower states in our DFT code (293 atoms): 74 s on one H100.", "r²SCAN displacements of hydrogen in our DFT code, 3 runs (295 atoms): 460 to 986 s each on 16 vCPUs (Intel Xeon)."]}